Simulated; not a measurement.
{"formula": "Th(HPO3)2", "space_group": "P-3m1", "property": "refractive index and optical absorption", "method": {"name": "r²SCAN+rVV10 by independent particles, moved to HSE06's gap, without excitons, local fields, phonons or spin–orbit coupling", "program": "dft", "known_error": "In our tests on 54 crystals with direct gaps over 1.2 eV, it missed the refractive index measured below the gap by 3% on average, while Abbe numbers were about a quarter too high, and absorption near the edge was often only half the measured."}, "notes": ["Local fields would lower the index and the absorption most for light polarised perpendicular to its layers. In our tests on four layered semiconductors, that index less the one within the layers was 0.2 to 0.6 too high, so a large birefringence may be half the real one, and a small one many times too small or of the wrong sign.", "The onsets share the error of HSE06's gap. In our tests on 19 crystals other than halides to which it gave over 6 eV, HSE06 missed the measured gap, mostly an edge of absorption, by 0.65 eV on average, and was usually too narrow.", "Coordinates of k are in the reciprocal axes of the conventional cell.", "The remaining notes are on the crystal's structure and ground state.", "The gap in r²SCAN+rVV10 is typically 20 to 30% too narrow, by our tests."], "structure": {"cell": {"a": 5.841, "c": 5.215}, "sites": [["Th", "1a", 0, 0, 0], ["H", "2d", "1/3", "2/3", 0.4023], ["P", "2d", "1/3", "2/3", 0.6706], ["O", "6i", 0.1893, 0.8107, 0.7572]], "relaxed_in": "r²SCAN+rVV10", "starting_structure": "a calculated one, made by putting other elements into a structure from the Materials Project or the Crystallography Open Database and relaxing it with the learned potential PET-OMat"}, "values": {"refractive_index_at_long_wavelengths": 1.65, "electronic_permittivity": 2.73, "refractive_index_at_589_nm": 1.67, "refractive_index_at_589_nm_by_polarisation": {"across c": 1.69, "along c": 1.63}, "birefringence_at_long_wavelengths": 0.056, "birefringence_at_589_nm": 0.059, "abbe_number": 59, "onset_of_direct_absorption_at_1_per_μm_eV": 7.46, "onset_above_band_gap_eV": 0.47, "onset_of_direct_absorption_at_10_per_μm_eV": 7.64, "direct_absorption_at_589_nm_per_μm": 0, "efficiency_of_an_ideal_solar_cell_0.5_μm_thick_by_direct_absorption_percent": 0.0}, "ground_state": {"method": "r²SCAN+rVV10", "program": "dft", "energy_above_hull_meV_per_atom": 14, "magnetic_order": "none"}, "notes_on_the_results": {"notes": ["Every transition is moved up by 1.22 eV, which makes the least direct gap 6.99 eV, as in HSE06. That is also its band gap.", "The transition across r²SCAN+rVV10's least direct gap, at a point near k = (0, 0, 0.16), is forbidden or nearly so: its Kane energy 2|p|²/m is under 0.01 eV. The first transition at that point whose mean Kane energy is 1 eV or more lies 1.55 eV higher.", "Direct absorption that is under 1 per μm, but can still matter in a thick piece, begins at the least direct gap of 6.99 eV.", "Some polarisation reaches 1 per μm at 7.45 eV, and at 7.56 eV all of them do, a spread of 0.11 eV. By axis, it is first reached at 7.45 eV across c and 7.56 eV along c.", "Up to 14 eV, the mean ε₂, smoothed by 0.1 eV, has peaks of 4.1 at 9.7 eV, 3.4 at 11.0 eV and 3.1 at 12.7 eV."]}, "run_times": {"this_property": ["HSE06 single point with band energies (11 atoms, 48 k-points, bands at 1 k-point): 10 s on 16 vCPUs (AMD EPYC).", "r²SCAN+rVV10 single point with independent-particle optics (11 atoms, 150 k-points, 78 bands, k·p interpolation between the k-points): 26 s on 4 vCPUs (AMD EPYC).", "r²SCAN+rVV10 single point with independent-particle optics (11 atoms, 150 k-points, 1 k-point for the optics, 36 empty bands): 10 s on 4 vCPUs (AMD EPYC).", "Together these used 5.1 vCPU-minutes."]}}